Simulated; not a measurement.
{"formula": "CdP4", "space_group": "P2_1/c", "property": "point defect", "of": {"defect": "P vacancy", "site": ["P", "4e", 0.3995, 0.602, 0.1003]}, "method": {"name": "r²SCAN supercell at one k-point, searched from several starting structures in PBEsol, corrected for its size, and set against HSE06's band edges", "program": "VASP 6.6.1, with our DFT code for the band edges and the permittivity, and pydefect 0.10.1 for the correction"}, "caution": "Some of these results are doubtful; see the notes after them.", "values": {"host_band_gap_eV": 1.03, "stable_charges": [1, -1], "further_charges_may_be_stable": true, "transition_levels": [{"charges": "+1/-1", "above_valence_band_eV": 0.1, "below_conduction_band_eV": 0.93}], "formation_energy_with_fermi_level_at_valence_band_top_eV": {"+1": 1.28, "-1": 1.47}, "formation_energy_with_fermi_level_in_mid_gap_eV": 0.96, "growth_for_these_energies": {"favours_the_defect": "most", "chemical_potentials_from_elements_at_0_K_eV": {"P": -0.05}, "in_equilibrium_with": ["solid CdP₂ from the Materials Project"]}, "opposite_growth": {"chemical_potentials_from_elements_at_0_K_eV": {"P": 0.0}, "in_equilibrium_with": ["elemental P"], "adds_to_formation_energy_eV": 0.05}}, "structure": {"cell": {"a": 5.289, "b": 5.176, "c": 7.66, "beta": 99.41}, "sites": [["Cd", "2a", 0, 0, 0], ["P", "4e", 0.2623, 0.2104, 0.7519], ["P", "4e", 0.3995, 0.602, 0.1003]], "relaxed_in": "r²SCAN", "starting_structure": "a measured one from the Crystallography Open Database"}, "ground_state": {"method": "r²SCAN", "program": "our DFT code", "energy_above_hull_meV_per_atom": 0, "magnetic_order": "none"}, "repeats": [{"of": "the study of a defect", "report": ["With r²SCAN, our DFT code recomputed the charge states that are stable or nearly so, on VASP's structures, with its own PAW files and elemental energies. The conditions of growth, the permittivity and HSE06's shift of the band edges weren't recomputed. Our DFT code's orbitals weren't examined, so VASP's runs decide which states count, and which of them move with a band edge. VASP's values are in brackets. Counting from the valence-band top, it has (+1/−1) at 0.12 eV (0.10 eV). The defect's formation energy in mid-gap is 0.96 eV (0.96 eV)."], "run_times": {"this_calculation": ["Our DFT code, r²SCAN single point, 4 runs (1 k-point): from 16 s (49 atoms, charged cell) to 29 s (49 atoms, spin-polarised) on 4 vCPUs (AMD EPYC), summing to 77 s.", "pydefect, finite-size charge corrections, 2 runs: 2 s each on 4 vCPUs (AMD EPYC).", "Our DFT code, r²SCAN single point with band energies (10 atoms, 90 k-points, bands at 26 k-points): 13 s on 4 vCPUs (AMD EPYC).", "Together these used 6.3 vCPU-minutes."]}}], "notes_on_the_results": {"notes": ["Charges from +3 to −1 were calculated, in a supercell of 50 atoms whose images lie 10.0 Å apart. There, at one mean-value k-point, away from Γ, VASP relaxed 17 defect structures with PBEsol, and then, with r²SCAN, the best at each charge that the defect held. A relaxation stops, often at its first step in the second functional, once it is predicted to gain under 4 meV more in the first or 8 meV in the second, and that gain is counted. One that runs out of steps may have up to 50 meV left. The size correction (after Kumagai and Oba) uses a static permittivity of 16 to 26 by axis. Of two sites it is on the one that is lowest at a charge of +1, by 0.26 eV in PBEsol. Its other charges were started only there, and on another site its levels may differ.", "Aligned by the mean electrostatic potential, HSE06's valence-band top lies 0.24 eV below r²SCAN's, and its conduction-band bottom 0.17 eV above r²SCAN's, whose gap is 0.62 eV with the supercell's settings. Unless it is said below, a deep level stays put while those edges move, so its depth changes by that edge's shift.", "The level (+1/−1) takes more than one electron at once, but there the charge 0 lies 0.09 eV higher by a hydrogen-like estimate, so near that a negative U isn't shown.", "At a charge of +1, one P atom nearby moves 1.4 Å, to lie between two empty sites, and then has 3 P at 2.20 to 2.43 Å. At a charge of −1, one P atom nearby moves 2.0 Å, into the empty site (so that the vacancy is then on that atom's site), and then has 2 P at 2.19 Å and 1 Cd at 2.62 Å.", "The level (+1/−1) lies so near the valence-band top that the charge +1 may not be stable. At a charge of −1 the vacancy has moved from the site that is named to a neighbouring one, which may be of another kind. Only the nearest neighbours are listed, so longer bonds may be left out.", "The remaining notes are on the crystal's structure and ground state.", "At its size, the gap in r²SCAN is typically 20 to 40% too narrow, by our tests, and can be under half the real one."], "on_the_method": {"known_error": "This sort of defect wasn't checked systematically, but donors' levels deeper than 0.1 eV were 0.4 eV from measured ones on average, and anion vacancies' 0.6 eV; formation energies were 0.5 eV off for Schottky and Frenkel pairs, nearly all in halides, and a like calculation of neutral oxygen vacancies was 0.8 eV off."}}, "run_times": {"this_property": ["Our DFT code, r²SCAN single point (10 atoms, 48 k-points): 8 s on 4 vCPUs (AMD EPYC).", "Our DFT code, HSE06 single point with band energies (10 atoms, 72 k-points, bands at 5 k-points): 91 s on 16 vCPUs (AMD EPYC).", "Our DFT code, r²SCAN single point with band energies (10 atoms, 90 k-points, bands at 4 k-points): 10 s on 4 vCPUs (AMD EPYC).", "Our DFT code, r²SCAN DFPT Γ-point phonons, permittivity and Born charges with their ground state (10 atoms, 120 k-points, 486-point k-mesh for the density and further k-points of its own for the field's response): 78 s on 16 vCPUs (AMD EPYC).", "Our DFT code, r²SCAN DFPT Γ-point phonons with their ground state (10 atoms, 420 k-points): 64 s on 16 vCPUs (AMD EPYC).", "pydefect, finite-size charge corrections, 16 runs: 2 to 3 s each on 4 vCPUs, summing to 34 s.", "Its runs, timed or not, include those on the perfect crystal, and any on an element, but not those behind its hull of competing phases."]}}